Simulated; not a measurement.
{"formula": "Pb3Ga3SbSi2O14", "space_group": "P321", "property": "band gap under pressure", "method": {"name": "r²SCAN, from cells of slightly less and more volume with the shape and atoms relaxed, at 0 K", "program": "dft", "known_error": "In our tests of r²SCAN on nine mostly stiff crystals without moments, the gap's dE/d ln V was on average 1.0 eV from the measured one and its dE/dP 7 meV per GPa, though a soft crystal's error per GPa can be many times that."}, "notes": ["The slopes leave out spin–orbit coupling, which can change them.", "The remaining notes are on the crystal's structure and ground state.", "The gap in r²SCAN is typically 20 to 30% too narrow, by our tests.", "With spin–orbit coupling a gap in r²SCAN is usually too narrow, so it needn't be nearer the real one than the gap without."], "caution": "Some of these results are doubtful; see the notes after them.", "structure": {"cell": {"a": 8.362, "c": 5.095}, "sites": [["Pb", "3e", 0.4248, 0, 0], ["Ga", "3f", 0.7469, 0, 0.5], ["Sb", "1a", 0, 0, 0], ["Si", "2d", "1/3", "2/3", 0.4724], ["O", "2d", "1/3", "2/3", 0.7867], ["O", "6g", 0.0938, 0.2198, 0.7706], ["O", "6g", 0.173, 0.7013, 0.3426]], "relaxed_in": "r²SCAN", "starting_structure": "a calculated one from the Materials Cloud three-dimensional crystals database, as copied in the data set Massive Atomic Diversity"}, "values": {"gap_slope_with_pressure_meV_per_GPa": null, "gap_slope_with_log_volume_eV": null, "least_direct_gap_slope_with_log_volume_eV": null, "hydrostatic_bulk_modulus_GPa": 112}, "ground_state": {"method": "r²SCAN", "program": "dft", "energy_above_hull_meV_per_atom": 0, "band_gap_eV": 3.42, "band_gap_with_spin_orbit_eV": 3.15, "magnetic_order": "none"}, "notes_on_the_results": {"notes": ["With 2% less and more volume (steps of 0.02 in ln V), and the shape and atoms relaxed, the pressure changes by +2.34 and −2.15 GPa, which is a bulk modulus of 112 GPa. Each 1% of volume changes a by 0.38% and c by 0.24%.", "The r²SCAN gap changes by +12 meV when squeezed and by −21 meV when stretched. Those make no single slope. The squeezed side alone gives a dE/d ln V of −0.58 eV and the stretched side −1.05, and neither counts as a result.", "The least direct gap changes by +31 meV when squeezed and by −43 meV when stretched. Those make no single slope. The squeezed side alone gives a dE/d ln V of −1.53 eV and the stretched side −2.17, and neither counts as a result.", "Its elastic constants didn't settle whether the structure is mechanically stable, and these results are for it with its symmetry kept."]}, "run_times": {"this_property": ["r²SCAN relaxation in a fixed cell, 5 runs (23 atoms, 180 k-points): from 21 s (2 steps) to 35 s (5 steps) on 16 vCPUs (AMD EPYC), summing to 2.4 min.", "r²SCAN single point with band energies, 3 runs (23 atoms, 36 k-points, bands at 18 k-points): 30 to 32 s each on 4 vCPUs (AMD EPYC), summing to 93 s.", "Together these used 45 vCPU-minutes."]}}